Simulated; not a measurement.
{"formula": "Ti2GaC", "space_group": "P6_3/mmc", "property": "relaxed structure and formation energy", "method": {"name": "r²SCAN", "program": "dft", "known_error": "On alloys and other crystals with few anions or none in our tests, it missed measured formation enthalpies by 0.05 eV per atom and volumes by 1.5% on average. Its competing phases and elements may have used one too. Put on one zero, their energies agreed within 0.13 meV per atom in nine of ten, but about one magnetic run in fifty ended in another state."}, "notes": ["A learned potential took the relaxation's first steps, and DFT finished it. No distortion of lower symmetry was looked for, except any that an order of spins or orbitals brings, so the crystal may be unstable against one.", "The hull is built from a list of measured and predicted phases of these elements, in the same method. Most of those were relaxed by a learned potential and then loosely by DFT, which in a few left the potential's cell as it was.", "In our tests the cohesive energies of 22 transition metals missed by 0.4 eV per atom on average, and a compound carries its elements' errors in proportion.", "The states at the Fermi level are averaged over about 0.1 eV.", "The formation energy is relative to ω-Ti (lower in r²SCAN than its usual form), α-Ga and graphite.", "Our list of phases has no other structure of this formula, so none was compared."], "values": {"formation_energy_eV_per_atom": -0.852, "energy_above_hull_meV_per_atom": 0, "cohesive_energy_eV_per_atom": 5.81, "band_gap_eV": 0.0, "states_at_fermi_level_per_eV_per_atom": 0.31, "unenhanced_sommerfeld_coefficient_mJ_per_K2_per_mol_of_atoms": 0.74, "density_g_per_cm3": 5.41, "volume_Å3_per_atom": 13.61, "magnetic_order": "none", "dimensions_of_bonding": 3, "is_polar": false, "nearest_neighbours_Å": {"Ti–C": 2.11, "Ti–Ga": 2.82}, "neighbours": {"Ti": "3 C at 2.11 Å, 3 Ga at 2.82 Å and 9 Ti (3 at 2.89 and 6 at 3.07 Å)", "Ga": "6 Ti at 2.82 Å and 6 Ga at 3.07 Å [anticuboctahedron]", "C": "6 Ti at 2.11 Å [CTi₆ octahedron, angles 87 to 93°]"}, "lowest_mixture_of_other_formulas": [{"formula": "Ti5Ga2C3", "space_group": "R-3m", "share_of_atoms": 0.833, "formation_energy_eV_per_atom": -0.896, "structure_is_by_analogy": true}, {"formula": "TiGa", "space_group": "P4/mmm", "share_of_atoms": 0.167, "formation_energy_eV_per_atom": -0.527, "structure_is_from": "the Materials Project"}], "energy_above_that_mixture_meV_per_atom": -18}, "structure": {"cell": {"a": 3.068, "c": 13.357}, "sites": [["Ti", "4f", "1/3", "2/3", 0.5855], ["Ga", "2c", "1/3", "2/3", 0.25], ["C", "2a", 0, 0, 0]], "relaxed_in": "r²SCAN", "before_relaxation": {"source": "a calculated one from the Materials Project", "space_group": "P6_3/mmc", "cell": {"a": 3.07, "c": 13.337}, "sites": [["Ti", "4f", "1/3", "2/3", 0.586], ["Ga", "2c", "1/3", "2/3", 0.25], ["C", "2a", 0, 0, 0]]}}, "notes_on_the_results": {"notes": ["Through its 3 C, Ti shares edges with 3 Ti, and corners with 9 Ti (Ti–C–Ti 93 to 180°). That count leaves out Ga.", "The relaxed crystal is itself among the listed phases, one from the Materials Project, and the Materials Project or the COD lists a sample in its space group.", "No lower state came from starting with parallel spins."]}, "run_times": {"relaxation_and_ground_state": ["r²SCAN single point, 5 runs (8 atoms): from 5 s (432 k-points, light settings) to 14 s (1,024 k-points) on 4 vCPUs, summing to 40 s.", "r²SCAN relaxation (8 atoms, 432 k-points, 6 steps): 17 s on 4 vCPUs (Intel Xeon Platinum 8375C).", "r²SCAN single point with band energies (8 atoms, 507 k-points, bands at 164 k-points): 13 s on 4 vCPUs (Intel Xeon 6975P-C).", "Together these used 4.7 vCPU-minutes."]}}